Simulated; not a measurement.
{"formula": "Ba6RhPd2", "space_group": "Pnnm", "property": "magnetic ground state among collinear orders", "method": {"name": "r²SCAN", "program": "dft", "known_error": "On metals with no moment on V to Ni or in an f shell in our tests, it told rightly whether a magnet has a net moment or is an antiferromagnet in 4 of 7, gave moments to 7 of 18 that have no magnetic order, and made weak magnets' moments several times too large. Its competing phases and elements may have used any of our builds. Put on one zero, their energies agreed within 0.13 meV per atom in nine of ten, but about one magnetic run in fifty ended in another state."}, "notes": ["This is the lowest state found from two collinear starts."], "caution": "Some of these results are doubtful; see the notes after them.", "values": {"magnetic_order": "ferromagnetic", "kind_of_order_is_decided_in_this_method": false, "net_moment_μB_per_formula_unit": 0.32, "magnetisation_T": 0.009, "spin_polarisation_at_fermi_level_percent": -13}, "structure": {"cell": {"a": 7.543, "b": 7.875, "c": 13.364}, "sites": [["Ba", "4g", 0.216, 0.3234, 0], ["Ba", "8h", 0.235, 0.8356, 0.1624], ["Rh", "2a", 0, 0, 0], ["Pd", "4f", 0, 0.5, 0.1789]], "relaxed_in": "r²SCAN", "starting_structure": "a calculated one from the Alexandria database"}, "ground_state": {"method": "r²SCAN", "program": "dft", "energy_above_hull_meV_per_atom": 11}, "notes_on_the_results": {"notes": ["The polarisation is averaged over about 0.1 eV, and is negative since it favours the minority spin.", "The magnetic order is undecided, since no order with opposed spins was tried. The values are for parallel spins. The moment lies between the atoms. DFT often gives a metal weak moments that the real one lacks, so this one's may not be real."]}}